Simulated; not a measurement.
{"formula": "MoTe2", "space_group": "P6_3/mmc", "property": "a dopant's or impurity's charge states, levels and formation energy", "of": {"defect": "Sb on Te's site"}, "series": ["Guests on Te's site in MoTe2 (P6_3/mmc)", "Sb on Te's site in different crystals"], "results": {"r²SCAN+rVV10": {"method": {"name": "r²SCAN+rVV10 supercell at one k-point, searched from several starting structures in PBEsol, corrected for its size, and set against HSE06's band edges, with the energies of the states that are stable or nearly so from a larger supercell of 114 atoms at four k-points", "program": "VASP 6.6.1 for the supercells and the alignment of the band edges, and our DFT code for the host's permittivities, gap in HSE06 and competing phases, with our own scripts for the search, the relaxations and the size correction", "known_error": "As it's run here, 23 levels of single acceptors were 0.20 eV from measured ones on average, or 48% of their mean depth, and mostly too deep. It gave no value for 1 more, which may be the harder ones. The tests of the method as it's run here weren't blind: the calculation, and our rules for which values count, were refined after results on those cases had been seen, though nothing was fitted to them. With earlier builds and no larger supercell, a blind test missed our pass mark on 15 acceptors, whose depths were 0.20 eV from measured ones on average (75% of the mean depth), and mostly too large. Formation energies were checked only for 8 interstitial 3d metals in Si, and were 0.43 eV (16%) from measured ones on average, and mostly too low.", "formation_energies": "They are VASP's, all raised by 0.01 eV, which is our DFT code's difference from it on single points at a charge of −1, each with its own elements. That is because VASP's PAW files here are lighter."}, "values": {"host_band_gap_in_HSE06_eV": 1.19, "stable_charges": [0, -1], "transition_levels": [{"charges": "0/-1", "rests_on": "a hydrogen-like model with r²SCAN's band mass", "above_valence_band_eV": 0.08, "below_conduction_band_eV": 1.11, "kind": "shallow acceptor"}], "formation_energy_with_fermi_level_at_valence_band_top_eV": {"0": 1.22, "-1": 1.29}, "formation_energy_with_fermi_level_in_mid_gap_eV": 0.7, "growth_for_these_energies": {"favours_the_defect": "most", "chemical_potentials_from_elements_at_0_K_eV": {"Sb": -0.06, "Te": -0.35}, "in_equilibrium_with": ["solid Mo₃Sb₅Te₂ (structure from our own calculations)", "solid Mo₃Te₄ from the Materials Project"]}}, "bader_charges": {"method": "Bader's partition of r²SCAN+rVV10's density in our DFT code, on VASP's structures and spins, in units of e. They are usually much smaller than formal charges.", "by_the_cell's_charge": {"−1": {"guest": -0.19, "atom_that_it_replaces": -0.34, "nearest_neighbours": [{"element": "Mo", "count": 3, "mean_charge": 0.61, "in_the_perfect_crystal": 0.68}]}}}, "second_code": {"method": "Our DFT code repeated the stable states in r²SCAN+rVV10 as single points on VASP's structures and spins, with its own PAW files and its own energies of the elements. It then searched each for a lower electronic state, with the spin free and the atoms held. The structures, the band edges, any change in a larger supercell and any hydrogen-like estimate are taken from the first calculation, so those aren't checked.", "formation_energy_from_the_elements_in_mid_gap": {"VASP_eV": 0.98, "dft_eV": 0.99, "difference_as_percent": 1.4}, "search_by_charge": {"−1": "It found no state more than 0.05 eV lower."}}}, "HSE06": {"method": {"name": "HSE06 supercell at one k-point, with the atoms relaxed from where r²SCAN+rVV10 left them after a search in PBEsol, and corrected for its size, with r²SCAN+rVV10's changes of energy in a larger supercell of 114 atoms at four k-points", "program": "Our DFT code, after the semilocal runs in VASP 6.6.1, with our own scripts for the search, the relaxations and the size correction", "known_error": "As it's run here, 22 levels of single acceptors were 0.12 eV from measured ones on average, or 29% of their mean depth. It gave no value for 2 more, which may be the harder ones. The tests of the method as it's run here weren't blind: the calculation, and our rules for which values count, were refined after results on those cases had been seen, though nothing was fitted to them."}, "values": {"host_band_gap_eV": 1.21, "stable_charges": [0, -1], "further_charges_may_be_stable": true, "transition_levels": [{"charges": "0/-1", "above_valence_band_eV": 0.16, "below_conduction_band_eV": 1.05, "doubt": "Its hole may be widely spread, which in so small a cell makes it too deep"}]}}, "DD-RSH-CAM": {"method": {"name": "DD-RSH-CAM supercell at one k-point, with the atoms relaxed from where r²SCAN+rVV10 left them after a search in PBEsol, and corrected for its size, with r²SCAN+rVV10's changes of energy in a larger supercell of 114 atoms at four k-points", "program": "Our DFT code, after the semilocal runs in VASP 6.6.1, with our own scripts for the search, the relaxations and the size correction", "known_error": "As it's run here, 20 levels of single acceptors were 0.53 eV from measured ones on average, or 122% of their mean depth, and mostly too deep. We count that as a miss. It gave no value for 4 more, which may be the harder ones. The tests of the method as it's run here weren't blind: the calculation, and our rules for which values count, were refined after results on those cases had been seen, though nothing was fitted to them."}, "values": {"host_band_gap_eV": 1.14, "stable_charges": [0, -1], "further_charges_may_be_stable": true, "transition_levels": [{"charges": "0/-1", "above_valence_band_eV": 0.19, "below_conduction_band_eV": 0.95, "doubt": "Its hole may be widely spread, which in so small a cell makes it too deep"}]}}}, "agreement": "The functionals r²SCAN+rVV10, HSE06 and DD-RSH-CAM agree that this defect can turn negative (an acceptor level), and that it is stable at a charge of 0 and −1. A level counts here however deep it is, and needn't dope the crystal. Further charges may be stable in HSE06 and DD-RSH-CAM. The one level that can be compared is (0/−1): r²SCAN+rVV10, HSE06 and DD-RSH-CAM put it 7%, 13% and 17% of the way up their gaps, and differ by 10% of the gap. In r²SCAN+rVV10 it is taken as shallow, with a hydrogen-like model's depth. These results aren't independent: the hybrids start from r²SCAN+rVV10's structures and spins, or from each other's, and try no other charge, and r²SCAN+rVV10 takes HSE06's band edges.", "formation_energy_from_the_elements_in_mid_gap": {"about": "The guest comes from its element at 0 K, and any atom that it replaces returns to its own, so no compound limits their chemical potentials. The Fermi level is in the middle of HSE06's gap, and each method has its own lowest charge there. The elements have r²SCAN's structures and magnetic orders in each method, but for weak moments and moves worth under 0.05 eV, and any change that r²SCAN found in a larger supercell is added in each. Unless it's noted otherwise, the r²SCAN and rev-vdW-DF2 values are VASP's, shifted by our DFT code's difference from it on single points in r²SCAN. The HSE06 value comes from the same code and supercells as its levels, with no dispersion forces. The rev-vdW-DF2 value comes from single points in VASP on r²SCAN's structures and spins, at each charge within 0.5 eV of the lowest in r²SCAN. HSE06's and rev-vdW-DF2's formation energies haven't been checked against measurements.", "r²SCAN+rVV10": {"program": "VASP, shifted towards our DFT code", "charge": -1, "energy_eV": 0.99}, "HSE06": {"program": "our DFT code", "charge": -1, "energy_eV": 0.88, "by_charge_with_fermi_level_at_valence_band_top_eV": {"0": 1.32, "−1": 1.48}}, "rev-vdW-DF2": {"program": "VASP, shifted towards our DFT code", "charge": -1, "energy_eV": 0.9}, "agreement": {"on_the_sign": "they agree", "spread_eV": 0.11, "spread_as_percent_of_the_mean_size": 12}}, "explaining_quantities": {"about": "These are for the first supercell, and the charges that came out stable, except those whose energy is only an estimate. Each functional relaxes from the last one's structure, and stops once it's predicted to gain under 8 meV more (16 in r²SCAN, after its first step), so distances may be a few hundredths of an Å off its own minimum, or still the last one's. One k-point can split bonds that should be equal, by as much as 6% for a soft centre in a narrow gap, and so a splitting of that size doesn't show a real distortion. A guest's move off its site may be false too. Orbitals are Kohn–Sham ones at the supercell's one k-point, which misses the band edges, and count from that functional's own valence-band top with no correction for the cell's charge, so they aren't transition levels. The nearest atoms needn't all be bonded.", "host_band_edges_on_r²SCAN+rVV10's_structure_with_the_mean_potentials_aligned": {"r²SCAN+rVV10": {"valence_band_top_eV": 0.0, "conduction_band_bottom_eV": 0.86}, "HSE06": {"valence_band_top_eV": -0.25, "conduction_band_bottom_eV": 0.94}}, "host_static_permittivity_in_r²SCAN_principal_values": [8.9, 20.4, 20.4], "r²SCAN+rVV10": {"moments_and_shares": "within VASP's atomic spheres", "nearest_atoms_of_the_replaced_atom_Å": {"Mo": [2.71, 2.72, 2.72]}, "by_charge": {"-1": {"no_atom_moved_in_this_functional": true, "nearest_atoms_Å": {"Mo": [2.76, 2.77, 2.77]}, "guest_off_its_site_Å": 0.08, "largest_move_of_a_host_atom_Å": 0.02, "the_cell's_moment_μB": 0, "highest_filled_orbital": {"eV": 0.07, "percent_on_the_guest": 6}, "lowest_empty_orbital": {"eV": 1.16, "percent_on_the_guest": 0}}}}, "HSE06": {"moments_and_shares": "Hirshfeld's and Voronoi's, in our DFT code", "nearest_atoms_of_the_replaced_atom_Å": {"Mo": [2.7, 2.71, 2.71]}, "by_charge": {"+1": {"is_settled": false, "nearest_atoms_Å": {"Mo": [2.7, 2.71, 2.72]}, "guest_off_its_site_Å": 0.12, "largest_move_of_a_host_atom_Å": 0.15, "the_cell's_moment_μB": 0, "highest_filled_orbital": {"eV": -0.22, "percent_on_the_guest": 2}, "lowest_empty_orbital": {"eV": 0.38, "percent_on_the_guest": 9}}, "0": {"nearest_atoms_Å": {"Mo": [2.71, 2.73, 2.73]}, "guest_off_its_site_Å": 0.06, "largest_move_of_a_host_atom_Å": 0.05, "the_cell's_moment_μB": 1, "moment_on_the_guest_μB": 0.11, "highest_filled_orbital": {"eV": -0.04, "percent_on_the_guest": 8}, "lowest_empty_orbital": {"eV": 0.35, "percent_on_the_guest": 11}}, "-1": {"no_atom_moved_in_this_functional": true, "nearest_atoms_Å": {"Mo": [2.75, 2.76, 2.76]}, "guest_off_its_site_Å": 0.08, "largest_move_of_a_host_atom_Å": 0.02, "the_cell's_moment_μB": 0, "highest_filled_orbital": {"eV": 0.07, "percent_on_the_guest": 8}, "lowest_empty_orbital": {"eV": 1.51, "percent_on_the_guest": 0}}}}, "DD-RSH-CAM": {"moments_and_shares": "Hirshfeld's and Voronoi's, in our DFT code", "nearest_atoms_of_the_replaced_atom_Å": {"Mo": [2.7, 2.71, 2.71]}, "by_charge": {"+1": {"is_settled": false, "nearest_atoms_Å": {"Mo": [2.71, 2.72, 2.73]}, "guest_off_its_site_Å": 0.13, "largest_move_of_a_host_atom_Å": 0.15, "the_cell's_moment_μB": 0, "highest_filled_orbital": {"eV": -0.17, "percent_on_the_guest": 2}, "lowest_empty_orbital": {"eV": 0.42, "percent_on_the_guest": 9}}, "0": {"nearest_atoms_Å": {"Mo": [2.72, 2.74, 2.74]}, "guest_off_its_site_Å": 0.07, "largest_move_of_a_host_atom_Å": 0.05, "the_cell's_moment_μB": 1, "moment_on_the_guest_μB": 0.1, "highest_filled_orbital": {"eV": -0.01, "percent_on_the_guest": 8}, "lowest_empty_orbital": {"eV": 0.38, "percent_on_the_guest": 11}}, "-1": {"no_atom_moved_in_this_functional": true, "nearest_atoms_Å": {"Mo": [2.75, 2.76, 2.76]}, "guest_off_its_site_Å": 0.08, "largest_move_of_a_host_atom_Å": 0.02, "the_cell's_moment_μB": 0, "highest_filled_orbital": {"eV": 0.08, "percent_on_the_guest": 9}, "lowest_empty_orbital": {"eV": 1.46, "percent_on_the_guest": 0}}}}}, "structure": {"host": {"relaxed_in": "r²SCAN+rVV10", "relaxed_by": "our DFT code", "cell": {"a": 3.542, "c": 14.181}, "sites": [["Mo", "2c", "1/3", "2/3", 0.25], ["Te", "4f", "1/3", "2/3", 0.6235]], "starting_structure": "a measured one from the Crystallography Open Database"}, "defect_in_r²SCAN+rVV10": {"supercell_vectors_Å": [[10.627, 0.0, 0.0], [5.313, 9.203, 0.0], [0.0, 0.0, 14.181]], "the_16_nearest_atoms_from_the_guest_by_charge_Å": {"-1": [["Mo", -1.75, -1.01, 1.87], ["Mo", 1.77, -1.01, 1.87], ["Mo", 0.01, 2.04, 1.87], ["Te", -1.76, -3.05, 0.07], ["Te", 1.76, 3.05, 0.07], ["Te", -3.52, 0.0, 0.07], ["Te", 3.53, 0.0, 0.07], ["Te", -1.77, 3.05, 0.08], ["Te", 1.76, -3.06, 0.08], ["Te", 0.0, 0.0, 3.66], ["Te", -1.77, -1.02, -3.42], ["Te", 0.01, 2.05, -3.42], ["Te", 1.78, -1.02, -3.42], ["Mo", -3.55, 2.05, 1.86], ["Mo", 0.0, -4.1, 1.86], ["Mo", 3.56, 2.05, 1.86]]}}}, "notes": {"on all the methods": ["Charges from +1 to −1 were calculated, in a supercell of 54 atoms whose images lie 10.6 Å apart. There, at one mean-value k-point, away from Γ, VASP relaxed 23 defect structures with PBEsol, and then, with r²SCAN+rVV10, the best at each charge that the defect held. A relaxation stops, often at its first step in the second functional, once it is predicted to gain under 4 meV more in the first or 8 meV in the second (16 after its first step), and that gain is counted. One that runs out of steps may have up to 50 meV left. The size correction (after Kumagai and Oba) uses a static permittivity of 9 to 20 by axis. That correction takes the crystal as uniform, and served for the search's comparisons of sites, structures and spins in PBEsol and r²SCAN+rVV10, and for relaxation energies. For the formation energies and levels it was then replaced, in each functional and supercell, by a like correction for a Gaussian charge in a stack of dielectric slabs, one for each layer, with 0.5 Å of vacuum between them and the same overall permittivities. That includes a dipole across the nearest gap between layers, whose size was matched to the far atoms' potentials. None of the tests against measurements used the slabs. Of the structures in PBEsol, 12 began from random distortions, at charges of +1, 0 and −1. Where PBEsol left other forms near the best there, the lowest few were relaxed in r²SCAN+rVV10 too. That stage found no clearly lower state that is counted.", "Each layer's mean position in its plane was held, since in a supercell one defect can make whole layers slide, as it couldn't in a large crystal.", "Only the nearest neighbours are listed, so longer bonds may be left out.", "Every value leaves out spin–orbit coupling, which in r²SCAN+rVV10 hardly changes the host's gap.", "The host was relaxed with its symmetry kept. On a coarser k-mesh that both codes took, VASP's gap with the supercell's PAW files differs from our DFT code's in HSE06 by −0.004 eV (−0.3%), and in DD-RSH-CAM by +0.008 eV (+0.7%).", "DD-RSH-CAM's share of exact exchange comes from the electronic permittivity in r²SCAN, and wasn't made self-consistent. Fitted to the screening in the random-phase approximation on r²SCAN's bands, its inverse range is 1.32 Å⁻¹.", "The search can still miss a lower structure. In 91 settled defects of a random sample, twelve further random starting structures at each charge that they held lowered the least energy at some Fermi level by over 0.1 eV in 11, in r²SCAN's first supercell. The median of those falls was 0.4 eV (17% of the gap), and the largest 1.9 eV. Counting unstable charges too, 27 of 424 states fell by over 0.1 eV. This record's values include no such further random structures.", "To scale any error here, 0.1 eV is 8.4% of this crystal's gap in HSE06. The tests and other runs of ours that the methods' notes cite mostly used earlier builds of the programs."], "on r²SCAN+rVV10": ["Aligned by the mean electrostatic potential, HSE06's valence-band top lies 0.25 eV below r²SCAN+rVV10's, and its conduction-band bottom 0.08 eV above r²SCAN+rVV10's, whose gap is 0.86 eV with the supercell's settings. Unless it is said below, a deep level stays put while those edges move, so its depth changes by that edge's shift.", "With r²SCAN+rVV10, VASP also relaxed the states that are stable or nearly so in a larger supercell, of 114 atoms whose images lie 15.4 Å apart, and corrected them likewise. That changed their energies by +0.08 eV at +1, +0.04 eV at 0 and +0.01 eV at −1. In that cell they and the perfect crystal were last relaxed with four k-points in place of one, which by itself changed their energies by up to 0.01 eV, except that a state with a trapped or a widely spread carrier kept one, and takes that change from a state without it. The results include those changes, while the structures are the first cell's. Any other charge takes the change of the nearest one that was repeated. Counting from the valence-band top, the first cell alone gave (0/−1) at 0.09 eV.", "The level (0/−1) is shallow: no deeper state of its hole was found by a search that began in PBEsol, and a hydrogen-like model with a calculated band mass of 1.3 free-electron masses binds it by roughly 0.076 eV.", "At a charge of −1, it has 3 Mo at 2.77 Å, where Te had 3 Mo at 2.72 Å.", "With the Fermi level at the valence-band top, the formation energy is 1.34 eV at a charge of +1. By these runs that charge is never stable, and in a larger cell the defect may not keep it.", "The chemical potentials rest on energies at 0 K in r²SCAN+rVV10, by our DFT code, of the elements, the host and any competing phases, each relaxed within its symmetry and searched for lower magnetic states in small cells. Those phases were picked from lists of known and predicted crystals by earlier calculations and learned potentials' estimates, so one may have been missed. Unmeasured cells that seem to be only the host with a little of the guest weren't counted.", "The potentials depend on a compound of which our lists have no measured structure. If it isn't really so stable, the defect would usually cost less."], "on HSE06": ["Our DFT code then relaxed the perfect cell and three of the defect's structures in HSE06, on the same lattice but without dispersion forces. The perfect cell's atoms moved by up to 0.02 Å, which gained 0.13 eV, and the defect's structures were given the same moves beforehand. The valence-band top and the gap of 1.21 eV are HSE06's by our DFT code for the crystal's own cell, whose atoms were relaxed likewise, but on a k-mesh and with its symmetry kept. That widened the gap by 0.02 eV.", "A carrier is widely spread in the hybrid. In so small a cell such a hole's exchange with itself and the size correction tend to make its level too deep, and it may really be shallow. The levels beside a charge of +1 aren't settled.", "A charge of +1 isn't counted, since its last carriers are probably the band's own, which only so small a cell holds near the defect.", "At each structure's end our DFT code searched for a lower electronic state, with the net spin free. The atoms were held in that search, so it can miss a state that is lower only once they have moved. For the states that count it found none more than 0.03 eV lower.", "With r²SCAN+rVV10, VASP also relaxed the states that are stable or nearly so in a larger supercell, of 114 atoms whose images lie 15.4 Å apart, and corrected them likewise. That changed their energies by +0.08 eV at +1, +0.04 eV at 0 and +0.01 eV at −1. In that cell they and the perfect crystal were last relaxed with four k-points in place of one, which by itself changed their energies by up to 0.01 eV, except that a state with a trapped or a widely spread carrier kept one, and takes that change from a state without it. HSE06 wasn't run in that cell, and its energies at those charges are given the same changes. Any other charge takes the change of the nearest one that was repeated.", "As the Fermi level rises through the gap, the defect's charge seems to go from +1 to 0, then −1. (+1/0) isn't settled, and came out 0.05 eV above the valence-band top and 1.16 eV below the conduction-band bottom. (0/−1) lies 0.16 eV above the valence-band top and 1.05 eV below the conduction-band bottom.", "Counting from the valence-band top, the study from r²SCAN+rVV10's energies, in HSE06's gap of 1.19 eV on r²SCAN's structure, has (0/−1) shallow, about 0.076 eV from the valence-band top by a hydrogen-like model.", "At a charge of −1, it has 3 Mo at 2.75 Å, where Te had 3 Mo at 2.71 Å. At a charge of 0, with one unpaired electron and 51% of the atoms' spin on five Mo and one Sb, it has 3 Mo at 2.72 Å, where Te had 3 Mo at 2.71 Å. At a charge of +1, it has 3 Mo at 2.71 Å, where Te had 3 Mo at 2.71 Å.", "The defect's own relaxation in HSE06 gained 0.06 eV at +1, 0.01 eV at 0 and 0.00 eV at −1. At a charge of +1 and 0 a carrier has a wide orbital, which in so small a cell gains up to 0.09 eV too much by exchange with itself, so it may be bound that much less.", "The following capture's numbers are only for information, and aren't settled, since a carrier has a wide orbital, which so small a cell confines. At a charge of 0 the defect can capture an electron from the conduction-band bottom, which frees 1.05 eV. The atoms then move, by 2.3 amu^½ Å in mass-weighted distance, and give 0.03 eV to phonons, so the emission peaks at 1.02 eV. They relax too little within the cell for the phonons' energy to be told from noise, but by a classical estimate the band is 0.10 eV wide at half its height at 300 K. As it came, that energy is 25 meV, for a Huang–Rhys factor of 1.4, which is only for information. The two states' parabolas cross 7.4 eV up, which is the classical barrier to capture without light. Any error in HSE06's gap passes into these energies."], "on DD-RSH-CAM": ["Our DFT code then relaxed the perfect cell and three of the defect's structures in DD-RSH-CAM, on the same lattice but without dispersion forces. The perfect cell's atoms moved by up to 0.02 Å, which gained 0.09 eV, and the defect's structures were given the same moves beforehand. The valence-band top and the gap of 1.14 eV are DD-RSH-CAM's by our DFT code for the crystal's own cell, whose atoms were relaxed likewise, but on a k-mesh and with its symmetry kept. That widened the gap by 0.01 eV. DD-RSH-CAM's share of exact exchange falls from 100% at short range to 6% at long range, which is the inverse of the crystal's electronic permittivity, and is half way between at 0.4 Å. Where a band edge is made of d levels whose shell isn't full, DD-RSH-CAM's gap can be far too wide: by 1 to 3 eV in the monoxides from MnO to NiO (Liu et al., 2020, J. Phys.: Condens. Matter 32, 015502). In our tests it is 0.7 eV too wide in TiO₂, whose shell is empty, and in LiCoO₂, whose cobalt has no moment, it is 6.5 eV where HSE06 gives 4.2.", "A carrier is widely spread in the hybrid. In so small a cell such a hole's exchange with itself and the size correction tend to make its level too deep, and it may really be shallow. The levels beside a charge of +1 aren't settled.", "A charge of +1 isn't counted, since its last carriers are probably the band's own, which only so small a cell holds near the defect.", "At each structure's end our DFT code searched for a lower electronic state, with the net spin free. The atoms were held in that search, so it can miss a state that is lower only once they have moved. For the states that count it found none more than 0.03 eV lower.", "With r²SCAN+rVV10, VASP also relaxed the states that are stable or nearly so in a larger supercell, of 114 atoms whose images lie 15.4 Å apart, and corrected them likewise. That changed their energies by +0.08 eV at +1, +0.04 eV at 0 and +0.01 eV at −1. In that cell they and the perfect crystal were last relaxed with four k-points in place of one, which by itself changed their energies by up to 0.01 eV, except that a state with a trapped or a widely spread carrier kept one, and takes that change from a state without it. DD-RSH-CAM wasn't run in that cell, and its energies at those charges are given the same changes. Any other charge takes the change of the nearest one that was repeated.", "As the Fermi level rises through the gap, the defect's charge seems to go from +1 to 0, then −1. (+1/0) isn't settled, and came out 0.09 eV above the valence-band top and 1.05 eV below the conduction-band bottom. (0/−1) lies 0.19 eV above the valence-band top and 0.95 eV below the conduction-band bottom.", "Counting from the valence-band top, the study from r²SCAN+rVV10's energies, in HSE06's gap of 1.2 eV, has (0/−1) shallow, about 0.076 eV from the valence-band top by a hydrogen-like model.", "At a charge of −1, it has 3 Mo at 2.76 Å, where Te had 3 Mo at 2.71 Å. At a charge of 0, with one unpaired electron and 49% of the atoms' spin on five Mo and one Sb, it has 3 Mo at 2.73 Å, where Te had 3 Mo at 2.71 Å. At a charge of +1, it has 3 Mo at 2.72 Å, where Te had 3 Mo at 2.71 Å.", "The defect's own relaxation in DD-RSH-CAM gained 0.05 eV at +1, 0.01 eV at 0 and 0.00 eV at −1. At a charge of +1 and 0 a carrier has a wide orbital, which in so small a cell gains up to 0.11 eV too much by exchange with itself, so it may be bound that much less.", "The following capture's numbers are only for information, and aren't settled, since a carrier has a wide orbital, which so small a cell confines. At a charge of 0 the defect can capture an electron from the conduction-band bottom, which frees 0.95 eV. The atoms then move, by 2.3 amu^½ Å in mass-weighted distance, and give 0.03 eV to phonons, so the emission peaks at 0.92 eV. They relax too little within the cell for the phonons' energy to be told from noise, but by a classical estimate the band is 0.10 eV wide at half its height at 300 K. As it came, that energy is 25 meV, for a Huang–Rhys factor of 1.4, which is only for information. The two states' parabolas cross 6.1 eV up, which is the classical barrier to capture without light. Any error in DD-RSH-CAM's gap passes into these energies."]}, "run_times": ["HSE06 single point, with a search for lower states, in our DFT code, 2 runs (54 atoms): 160 to 388 s each on 8 vCPUs (AMD EPYC).", "HSE06 relaxation, with a search for lower states, in our DFT code, 4 runs (54 atoms): 198 to 2,039 s each on 8 vCPUs (AMD EPYC, Intel Xeon).", "HSE06 band edges of the host in our DFT code (6 atoms): 5 s on 16 vCPUs (AMD EPYC).", "HSE06 relaxation of the host's own cell in our DFT code (6 atoms): 12 s on 8 vCPUs (AMD EPYC).", "HSE06 band edges of the host in our DFT code (6 atoms): 23 s on 8 vCPUs (Intel Xeon).", "DD-RSH-CAM single point, with a search for lower states, in our DFT code, 2 runs (54 atoms): 185 to 519 s each on 8 vCPUs (AMD EPYC).", "DD-RSH-CAM relaxation, with a search for lower states, in our DFT code, 4 runs (54 atoms): 305 to 3,768 s each on 8 vCPUs (AMD EPYC, Intel Xeon).", "DD-RSH-CAM band edges of the host in our DFT code (6 atoms): 8 s on 16 vCPUs (AMD EPYC).", "DD-RSH-CAM relaxation of the host's own cell in our DFT code (6 atoms): 12 s on 8 vCPUs (AMD EPYC).", "DD-RSH-CAM band edges of the host in our DFT code (6 atoms): 22 s on 8 vCPUs (Intel Xeon).", "HSE06 single point of a reference in our DFT code, 2 runs (2 to 3 atoms): 18 to 22 s each on 8 vCPUs (AMD EPYC).", "r²SCAN+rVV10 single point, with a search for lower states, in our DFT code, 2 runs (54 atoms): 200 to 387 s each on 8 vCPUs (AMD EPYC, Intel Xeon).", "r²SCAN+rVV10 single point of a reference in our DFT code, 2 runs (2 to 3 atoms): 10 to 18 s each on 8 vCPUs (AMD EPYC, Intel Xeon)."]}